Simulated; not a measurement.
{"formula": "Hg3VSe2F6", "space_group": "C2/m", "property": "band gap", "method": {"name": "HSE06, without phonons or spin–orbit coupling, but for the values that name the coupling", "program": "dft", "known_error": "In our tests on 44 magnetic insulators of 3d metals, HSE06 missed the measured gap, mostly an edge of absorption, by 0.7 eV on average, and was usually too wide."}, "notes": ["Excitations within a partly filled d shell can absorb light far below this gap.", "That is with the moments along c, and is only an estimate, since a magnet's band edges may be other states in the two methods.", "Coordinates of k are in the reciprocal axes of the conventional cell.", "The remaining notes are on the crystal's structure and ground state.", "r²SCAN+U+rVV10 can choose the wrong magnetic order, or give one to a crystal that really has none.", "A U can give moments to a compound with one d electron that really has none, as it does the metal SrVO₃, and VO₂, whose ions really pair.", "With a U, an order of the d orbitals can distort a crystal far more than it really does."], "caution": "The crystal's structure or ground state is in some doubt; see the notes after the results.", "values": {"band_gap_eV": 3.2, "gap_type": "direct", "valence_top_at": "zone-boundary point k = (1, 0, −0.5)", "conduction_bottom_at": "zone-boundary point k = (1, 0, −0.5)", "least_direct_gap_eV": 3.2, "band_gap_with_spin_orbit_eV": 3.2, "sizes_of_the_largest_moments_within_atomic_spheres_μB": {"V": 0.79}}, "structure": {"cell": {"a": 12.341, "b": 7.207, "c": 4.651, "beta": 90.42}, "sites": [["Hg", "2a", 0, 0, 0], ["Hg", "4e", 0.25, 0.25, 0], ["V", "2d", 0, 0.5, 0.5], ["Se", "4i", 0.1666, 0, 0.6997], ["F", "4i", 0.3732, 0, 0.2751], ["F", "8j", 0.0604, 0.3146, 0.2806]], "relaxed_in": "r²SCAN+U+rVV10 (U = 1 eV on V)", "starting_structure": "a calculated one, made by putting other elements into a structure from the Materials Project or the Crystallography Open Database and relaxing it with the learned potential PET-OMat"}, "ground_state": {"method": "r²SCAN+U+rVV10", "program": "dft", "energy_above_hull_meV_per_atom": 0, "band_gap_eV": 1.36, "band_gap_with_spin_orbit_eV": 1.36, "magnetic_order": "ferromagnetic", "kind_of_order_is_decided_in_this_method": false}, "notes_on_the_results": {"notes": ["Both edges belong to the majority spin.", "The valence bands are as high at the zone-boundary point k = (0, 0, 0.5), to within 0.01 eV.", "Spin–orbit coupling doesn't change the gap in r²SCAN+U+rVV10 on this structure, and so is taken not to change HSE06's.", "The remaining notes are on the crystal's structure and ground state.", "The crystal's relaxation moved far from the starting structure.", "The crystal's relaxation began in space group P-3m1 with 12 atoms in the primitive cell, and didn't keep that symmetry.", "The magnetic order is undecided, since the lowest states are too close to rank with confidence.", "The gap depends on the order: in r²SCAN+U+rVV10 and on the same k-points, another state, with opposed spins and no net moment, has a gap that is 0.07 eV wider."]}, "run_times": {"this_property": ["HSE06 single point with band energies (12 atoms, 36 k-points, bands at 7 k-points, spin-polarised): 62 s on 16 vCPUs (AMD EPYC)."]}}